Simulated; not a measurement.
{"formula": "YAgMgF6", "space_group": "P4_2nm", "property": "second-order optical susceptibility", "method": {"name": "r²SCAN perturbation theory to third order, for the electrons at low frequency with the ions held", "program": "The DFT code, with our own scripts for the figures over directions", "known_error": "In our tests on 17 crystals with gaps over 1.5 eV in r²SCAN, a main entry was typically 15% from the one measured with infrared light and at worst 3 times it, in NaNO₂, and small entries were far rougher."}, "notes": ["The response has local fields but no excitons, and keeps r²SCAN's own gap, which is about 3.4 eV on its k-mesh, though a mesh can miss the band edges.", "d is half of χ⁽²⁾, in Voigt's notation with x, y and z along a, b and c. Symmetry, and Kleinman's at low frequency, gives the entries that aren't listed, and all change sign in the inverted crystal.", "A powder's d is Kurtz and Perry's root mean square over orientations, which ignores phase matching. The largest d is a size, without its sign.", "Miller's ratio is the powder's d over the cube of the mean linear susceptibility.", "The remaining notes are on the crystal's structure and ground state.", "r²SCAN puts Cu's and Ag's filled d levels too high, so such a compound's gap is typically 1 to 2 eV too narrow, and can close."], "values": {"powder_d_pm_per_V": 0.08, "largest_d_with_pump_and_harmonic_polarised_alike_pm_per_V": 0.2, "light_polarised_for_that_d": "along c", "d_pm_per_V": {"d33": -0.2, "d31": 0.01}, "refractive_indices_for_light_polarised": {"across c": 1.491, "along c": 1.526}, "miller_ratio_pm_per_V": 0.042}, "structure": {"cell": {"a": 5.111, "c": 10.054}, "sites": [["Ag", "2a", 0, 0, 0], ["Y", "2a", 0, 0, 0.3283], ["Mg", "2a", 0, 0, 0.6669], ["F", "4c", 0.1736, 0.1736, 0.5092], ["F", "4c", 0.2011, 0.2011, 0.8031], ["F", "4c", 0.2267, 0.2267, 0.1856]], "relaxed_in": "r²SCAN", "starting_structure": "a calculated one from the Alexandria database"}, "ground_state": {"method": "r²SCAN", "program": "dft", "energy_above_hull_meV_per_atom": 92, "magnetic_order": "none"}, "run_times": {"this_property": ["r²SCAN DFPT Raman tensors and χ⁽²⁾ with their ground state (18 atoms, 18 k-points, 75-point k-mesh for the density and further k-points of its own for the field's response): 2.1 min on 16 vCPUs (Intel Xeon)."]}}